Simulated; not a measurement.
{"conductor": "VSi2 (C40)", "space_group": "P6_222 (180)", "shape": "a free-standing wire along [2-1-10]", "atoms_in_the_bare_cut's_repeat": "V2Si4", "nominal_diameter_nm_at_r²SCAN's_lattice": 0.46, "series": ["The wires of VSi2 (C40) along [2-1-10]"], "about": "The ballistic conductance counts the channels that are open along the current, with the atoms at rest. It's the most that this perfect periodic structure could pass, with ideal contacts, and isn't a resistivity: a real line conducts far less once it's longer than a mean free path, and roughness can scatter its surface's states most.", "method": "Plane-wave PAW DFT in VASP, in r²SCAN, PBEsol and RPBE, at 450 eV, with the datasets Si and V_pv, about 11 Å of vacuum and no dipole correction. The structure is r²SCAN's, and in PBEsol and RPBE it's scaled evenly to that method's own bulk volume, without being relaxed again. The self-consistent run, which gives the work function, has a Gaussian smearing of 0.06 eV, and k-points that span 60 Å or more. In its fixed potential we took the bands and their slopes at 56 k-points in r²SCAN, on a mesh that is 4 times as fine near the Fermi level. Our own script then continued each level linearly across its cell of that mesh, found the chemical potential at 300 K, and averaged the number of open channels over the electrons' energies. The bulk's values are calculated likewise, along the same direction. The nominal diameter and cross-section are those of a cylinder that holds the conductor's atoms at the bulk's mean volume for an atom. The excess energy is at 0 K, over as much of the bulk crystal as its atoms make. 1 fΩ m² is 10⁻¹⁵ Ω m², and one quantum is 77.5 µS.", "structure_found_by": "Of the round cuts of about this diameter through the crystal, we took the one that breaks the fewest bonds for its girth and keeps near the formula, by a count of bonds and not by DFT. It keeps r²SCAN's bulk lattice along its axis, in the shortest repeat. PBEsol relaxed all its atoms, both as cut and from a shaken start with no symmetry. The shaken one ended 1.797 eV lower, and r²SCAN then relaxed that. Longer repeats and other packings weren't searched, so it needn't be the lowest form, and a real wire might reconstruct or break up. r²SCAN's relaxation has 0.1 eV of smearing, and k-points that span 80 Å or more. With those it also tried a start with parallel moments and one with mixed signs. The cell is 0.013 eV lower with moments, so it was relaxed again with them, and the other methods start from those. Each method's final run also started from larger moments, whose state is taken, with no further relaxation, if it's over 3 meV lower. r²SCAN was also searched again with its final run's settings, from parallel and mixed moments, and the lowest settled state is taken if it's over 3 meV lower, in that method alone and with no further relaxation. Another magnetic order may be lower still.", "tests": "Our sums gave free electrons' exact conductance within 1% in one, two and three dimensions, but they can miscount at a node or a small gap, usually upwards, unless the mesh there is very fine. Several metals' bulk conductances are within about 1% of those that a second code, our DFT code, gave by another method, and CoSi's and CuAl2's within 3%. A finer mesh moved most tested bulks' by at most about 1%. In six wires, of Cu, Ru, Mo, NiAl, CoSi and NbAs, a cutoff of 600 eV, 5 Å more vacuum or denser k-points in the self-consistent run moved r²SCAN's conductance by at most 1.3%, its excess energy by 0.2% and its work function by 0.09 eV (2%). Two other settings matter more. ", "lab_check": "The conductance hasn't been checked against measurements. The work functions missed our check, on 24 clean faces of ten elements, in films of 1.5 nm or more, against Derry, Kern and Worth's recommended values (as arXiv:1902.07811 quotes them). On average r²SCAN's were 0.28 eV (5.9%) off, PBEsol's 0.20 eV (4.2%) and RPBE's 0.41 eV (8.7%), mostly too low, where our mark was 5%. Their changes between faces were 38 to 43% off, against a mark of 35%, though about 89% had the right sign.", "doubts": ["Some of these results are doubtful; see the notes after them."], "results": {"r²SCAN": {"ballistic_conductance_along": {"[2-1-10]": {"in_quanta_of_2e2_over_h": 0.0, "per_area_of_the_cross_section_per_fOhm_m2": 0.0, "the_bulk's_per_fOhm_m2": 0.408, "over_the_bulk's": 0.0, "quanta_with_the_chemical_potential_shifted_by_eV": {"-0.2": 0.0135, "-0.1": 0.0003, "+0.1": 0.0003, "+0.2": 0.0165}, "conductivity_over_the_bulk's_if_all_states_had_one_lifetime": 0.0}}, "gap_eV": 0.62, "density_of_states_at_the_chemical_potential_per_eV_and_atom_of_the_conductor": 0.0, "the_bulk's_density_of_states": 0.635, "work_function_eV": 4.53, "excess_energy_eV_per_atom": 1.291, "excess_energy_per_nominal_surface_J_m2": 1.9, "moments_in_the_atoms'_spheres_muB": {"least": -1.81, "most": 1.81, "sum": 0.0}}, "PBEsol": {"lengths_scaled_by": 0.9987, "ballistic_conductance_along": {"[2-1-10]": {"in_quanta_of_2e2_over_h": 0.0904, "per_area_of_the_cross_section_per_fOhm_m2": 0.0424, "the_bulk's_per_fOhm_m2": 0.43, "over_the_bulk's": 0.0986, "quanta_with_the_chemical_potential_shifted_by_eV": {"-0.2": 0.991, "-0.1": 0.704, "+0.1": 0.822, "+0.2": 2.24}, "conductivity_over_the_bulk's_if_all_states_had_one_lifetime": 0.08}}, "gap_eV": 0.16, "density_of_states_at_the_chemical_potential_per_eV_and_atom_of_the_conductor": 0.08, "the_bulk's_density_of_states": 0.719, "work_function_eV": 4.47, "excess_energy_eV_per_atom": 1.522, "excess_energy_per_nominal_surface_J_m2": 2.25, "moments_in_the_atoms'_spheres_muB": {"least": -1.15, "most": 1.16, "sum": 0.01}}, "RPBE": {"lengths_scaled_by": 1.0118, "ballistic_conductance_along": {"[2-1-10]": {"in_quanta_of_2e2_over_h": 0.0098, "per_area_of_the_cross_section_per_fOhm_m2": 0.0045, "the_bulk's_per_fOhm_m2": 0.417, "over_the_bulk's": 0.0108, "quanta_with_the_chemical_potential_shifted_by_eV": {"-0.2": 0.919, "-0.1": 0.192, "+0.1": 0.192, "+0.2": 1.13}, "conductivity_over_the_bulk's_if_all_states_had_one_lifetime": 0.0078}}, "gap_eV": 0.28, "density_of_states_at_the_chemical_potential_per_eV_and_atom_of_the_conductor": 0.0102, "the_bulk's_density_of_states": 0.732, "work_function_eV": 4.4, "excess_energy_eV_per_atom": 1.173, "excess_energy_per_nominal_surface_J_m2": 1.69, "moments_in_the_atoms'_spheres_muB": {"least": -1.45, "most": 1.45, "sum": 0.0}}}, "agreement_on_the_conductance_per_area": {"[2-1-10]": {"range_across_methods_as_percent_of_their_mean": 271, "it_is": "below the bulk's in every method"}}, "inside_the_wire": {"about": "In r²SCAN.", "a_bond_joins_atoms_of_the_ideal_cut_within_A": 2.99, "percent_of_the_bulk's_bonds_lost": 53, "mean_change_in_a_bond's_length_percent": -0.6, "widest_distance_across_between_nuclei_A": 3.1, "percent_of_atoms_that_lost_a_bond": 100}, "structure_in_r²SCAN": {"repeat_A": [[4.5326, 0.0, 0.0]], "currents'_directions": {"[2-1-10]": [1.0, 0.0, 0.0]}, "atoms_A": [["V", 1.736, 3.595, 5.095], ["V", 2.807, 3.613, 7.304], ["Si", 3.907, 2.391, 5.222], ["Si", 0.636, 2.406, 7.194], ["Si", 3.908, 4.8, 5.204], ["Si", 0.635, 4.815, 7.177]], "their_moments_muB": [-1.81, 1.81, 0.06, -0.06, 0.06, -0.06]}, "notes_on_the_results": {"doubts": ["It has moments in r²SCAN, unlike the bulk in these runs. r²SCAN tends to overestimate a metal's moments, so they may be too large or spurious.", "Its moments gain only 13 meV, on few k-points, and weren't checked on denser ones, which removed some such gains in other wires.", "In r²SCAN, PBEsol and RPBE it has a gap, so only thermal carriers conduct, and their number is very unsure, as these functionals usually underestimate gaps. The work function is then counted from within that gap."]}, "run_times": ["r²SCAN relaxation of a bulk crystal, in VASP, 2 runs (9 atoms): 75 to 182 s each on 16 vCPUs (AMD EPYC, Intel Xeon).", "r²SCAN bands of a bulk crystal, in VASP (9 atoms): 498 s on 32 vCPUs (AMD EPYC).", "PBEsol relaxation of a bulk crystal, in VASP, 2 runs (9 atoms): 41 to 96 s each on 16 vCPUs (AMD EPYC).", "PBEsol bands of a bulk crystal, in VASP (9 atoms): 171 s on 32 vCPUs (AMD EPYC).", "RPBE relaxation of a bulk crystal, in VASP, 2 runs (9 atoms): 20 to 122 s each on 16 vCPUs (AMD EPYC, Intel Xeon).", "RPBE bands of a bulk crystal, in VASP (9 atoms): 220 s on 32 vCPUs (AMD EPYC).", "PBEsol relaxation of a wire, in VASP, 2 runs (6 atoms): 47 to 101 s each on 16 vCPUs (AMD EPYC, Intel Xeon).", "r²SCAN relaxation of a wire, in VASP, 2 runs (6 atoms): 126 to 479 s each on 16 vCPUs (AMD EPYC).", "r²SCAN single point of a wire, in VASP, 5 runs (6 atoms): 130 to 152 s each on 16 vCPUs (AMD EPYC).", "r²SCAN bands of a wire, in VASP (6 atoms): 479 s on 16 vCPUs (AMD EPYC).", "r²SCAN single point of a bulk crystal, in VASP (9 atoms): 678 s on 16 vCPUs (AMD EPYC).", "PBEsol bands of a wire, in VASP (6 atoms): 200 s on 16 vCPUs (AMD EPYC).", "PBEsol single point of a wire, in VASP (6 atoms): 30 s on 16 vCPUs (AMD EPYC).", "PBEsol single point of a bulk crystal, in VASP (9 atoms): 144 s on 16 vCPUs (AMD EPYC).", "RPBE bands of a wire, in VASP (6 atoms): 290 s on 16 vCPUs (Intel Xeon).", "RPBE single point of a wire, in VASP (6 atoms): 34 s on 16 vCPUs (AMD EPYC).", "RPBE single point of a bulk crystal, in VASP (9 atoms): 231 s on 16 vCPUs (AMD EPYC)."]}